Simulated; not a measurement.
{"what": "The passage of one Mg atom through monolayer 1H-MoTe₂ with one Mo vacancy.", "series": ["Metals through monolayer 1H-MoTe₂ with one Mo vacancy (the metal changes)", "Mg through openings in monolayer 1H-MoTe₂ (the opening changes)", "Mg through sheets with one metal vacancy (the sheet changes)"], "method": "Plane-wave PAW DFT in our DFT code, with a smooth cutoff about 450 eV, Gaussian smearing of 0.01 eV, a dipole correction and a search for lower electronic states at each minimum and top. Structures, and every value that names no other method, are from r²SCAN+rVV10 on Γ alone, at its own lattice constant. The values of HSE06+rVV10, rev-vdW-DF2, RPBE are single points at those structures, and not their own minima or saddles. HSE06's rVV10 has our DFT code's own fitted damping. RPBE has no dispersion. VASP 6.6.1 repeated r²SCAN+rVV10's single points with its own PAW datasets, at 600 eV. Each value under energies includes the change that r²SCAN+rVV10 gave on a Γ-centred 3×3 k-mesh. The periodic cell is neutral, with one guest, and the sheet free-standing, with no substrate, metal film or field. Energies are static, with no zero-point or thermal terms, and with collinear spin and no spin–orbit coupling.", "search": "The learned potential PET-MAD-S 1.6 proposed the structures: it dropped the atom on up to ten spots of each face (or of one, where they're alike) and put it at 16 random places in the sheet, all within 2.6 Å of the defect's middle. The minima and tops given here were then relaxed in r²SCAN+rVV10, with every atom free and the cell fixed, the tops by a climbing elastic band. The atom was also dropped into the widest channel in r²SCAN+rVV10 itself. The path is the lowest over all those hops, which may be joined through copies by symmetry. Hops that looked far lower than the highest weren't climbed. No path was tried on which the atom stays behind in place of one of the sheet's, so a lower route may exist.", "lab_check": "The barriers are unchecked, as we found no measured one for a metal's passage through a known opening. Against related measurements, mostly on supported sheets or bulk crystals, r²SCAN+rVV10 missed two of our marks. Taking a top under the free atom's energy plus 0.3 eV as passable, it gave 4 of 5 reported outcomes (3 of them inferred with DFT's help), but not the only one that was blocked, Au at bilayer silica. For K on graphene it gave a binding 46% (0.46 eV) stronger, and a height just over 7% lower, than those on graphite, against marks of 25% and 7%. It met our marks on 6 bond lengths in graphene's holes (1.2% off on average; 4 are EXAFS fits of N-doped carbon powders) and on adatoms' sites and magnetism (5 of 6 right, but not Co's site).", "known_errors": "The search can miss a lower path or minimum. A second one, with other random starts and twice the effort, moved 5 of 58 random cases' barriers by over 0.1 eV: one down by 0.4 eV (53%), and four up by 8 to 14%. Another learned potential led DFT to a barrier over 0.1 eV lower in 2 of 27 (by 4 to 5%), and to such a deeper minimum in 1 of 28 (by 7% of its binding). Cells about twice as large moved 10 barriers by 0.05 eV on average (1.5% of their mean, but 45% of the smallest), and their binding energies by up to 7%, though the cases that depend most on the k-mesh weren't among them. In 4 cases VASP, on the same structures, differed by up to 0.02 eV in the barrier (at most 8%) and up to 0.13 eV in the binding energy (29% of that one).", "definitions": "A minimum counts if the guest has pulled none of the sheet's atoms from its place and lies within 3.4 Å of the defect's axis, or else only where no other was found. A landing is the lowest such one that an atom dropped from that side relaxed into, which can lie within the sheet, or at which the proposed paths stopped at over 2.3 Å from the middle on that side, if the way from there has the same top. A barrier is the path's top over that landing, so it leaves out the energy to get away again afterwards. The binding energy is the free atom's and the empty sheet's, less that of the deepest minimum that counts, which needn't lie on the path. A height is over the sheet's middle plane, as that lies about the atom. The solid metal is hcp Mg.", "empty_sheet": {"cell": "Te42Mo20", "unstrained_lattice_constant_A": 3.54, "faces_are_alike": true, "widest_straight_channel_radius_to_the_nuclei_A": 2.06, "cell_moment_muB": {"r²SCAN+rVV10": 4.0, "HSE06+rVV10": 4.0, "rev-vdW-DF2": 4.0, "RPBE": 4.0, "r²SCAN+rVV10 in VASP": 4.0}, "highest_filled_and_lowest_empty_level_from_the_upper_vacuum_eV": {"r²SCAN+rVV10": [-4.87, -4.43], "HSE06+rVV10": [-5.09, -4.28]}, "about": "This is the lowest form that was found from starts near the plain cut. One whose atoms have hopped to other sites could be lower.", "largest_move_as_the_opening_relaxed_A": 0.32}, "free_atom_moment_muB": {"r²SCAN+rVV10": 0.0, "HSE06+rVV10": 0.0, "rev-vdW-DF2": 0.0, "RPBE": 0.0, "r²SCAN+rVV10 in VASP": 0.0}, "outcome": "In r²SCAN+rVV10 the opening holds the atom 3.2 eV more tightly than the perfect sheet does, so getting away costs more than passing.", "energies": {"barrier_from_above_eV": {"r²SCAN+rVV10": 0.0, "HSE06+rVV10": 0.0, "rev-vdW-DF2": 0.0, "RPBE": 0.0, "r²SCAN+rVV10 in VASP": 0.0}, "binding_energy_eV": {"r²SCAN+rVV10": 3.59, "HSE06+rVV10": 3.62, "rev-vdW-DF2": 2.98, "RPBE": 2.79, "r²SCAN+rVV10 in VASP": 3.57}, "top_over_the_free_atom_eV": {"r²SCAN+rVV10": -3.59, "HSE06+rVV10": -3.62, "rev-vdW-DF2": -2.98, "RPBE": -2.79, "r²SCAN+rVV10 in VASP": -3.57}, "deepest_minimum_over_the_solid_metal_eV": {"r²SCAN+rVV10": -1.78}, "top_over_the_solid_metal_eV": {"r²SCAN+rVV10": -1.78}, "deepest_minimum_over_an_adatom_on_the_perfect_sheet_eV": {"r²SCAN+rVV10": -3.24, "HSE06+rVV10": -3.24, "rev-vdW-DF2": -2.7, "RPBE": -2.78}, "top_over_an_adatom_on_the_perfect_sheet_eV": {"r²SCAN+rVV10": -3.24, "HSE06+rVV10": -3.24, "rev-vdW-DF2": -2.7, "RPBE": -2.78}}, "agreement": {"barrier_from_above": "The 4 functionals span 0.00 eV, and agree on the sign.", "binding_energy": "The 4 functionals span 0.83 eV (23% of r²SCAN+rVV10's value), and agree on the sign.", "top_over_the_free_atom": "The 4 functionals span 0.83 eV (23% of r²SCAN+rVV10's value), and agree on the sign."}, "landing_from_above": {"height_A": 0.12, "nearest_neighbours_A": {"Te": [2.79, 2.82, 2.83, 2.87, 2.88, 2.89]}, "guest_hirshfeld_moment_muB": 0.02, "guest_bader_charge_e": 1.63, "largest_move_of_a_sheet_atom_A": 0.52, "cell_moment_muB": {"r²SCAN+rVV10": 2.0, "HSE06+rVV10": 4.0, "rev-vdW-DF2": 0.0, "RPBE": 2.0, "r²SCAN+rVV10 in VASP": 4.0}, "about_the_moments": "On the finer k-mesh r²SCAN+rVV10 gives the cell 4.0 μB, so these moments, and the splitting of any levels, come partly from the coarser one.", "highest_filled_and_lowest_empty_level_from_the_upper_vacuum_eV": {"r²SCAN+rVV10": [-5.03, -4.9], "HSE06+rVV10": [-5.22, -4.9]}}, "top_of_the_path": {"height_A": 0.12, "nearest_neighbours_A": {"Te": [2.79, 2.82, 2.83, 2.87, 2.88, 2.89]}, "guest_hirshfeld_moment_muB": 0.02, "guest_bader_charge_e": 1.63, "largest_move_of_a_sheet_atom_A": 0.52, "cell_moment_muB": {"r²SCAN+rVV10": 2.0, "HSE06+rVV10": 4.0, "rev-vdW-DF2": 0.0, "RPBE": 2.0, "r²SCAN+rVV10 in VASP": 4.0}, "about_the_moments": "On the finer k-mesh r²SCAN+rVV10 gives the cell 4.0 μB, so these moments, and the splitting of any levels, come partly from the coarser one.", "highest_filled_and_lowest_empty_level_from_the_upper_vacuum_eV": {"r²SCAN+rVV10": [-5.03, -4.9], "HSE06+rVV10": [-5.22, -4.9]}, "energy_of_bending_the_sheet_alone_eV": 0.67}, "path": {"about": "From above to below, in r²SCAN+rVV10, without the finer mesh. Energies count from the landing from above, and the images' include the smearing's entropy.", "steps": [{"minimum_eV": 0.0, "height_A": 0.12, "nearest_neighbours_A": {"Te": [2.79, 2.82, 2.83, 2.87, 2.88, 2.89]}}, {"hop": "climbed", "top_eV": "at one of its ends", "images_height_A": [0.12, 0.08, 0.03, -0.11, -0.12], "images_eV": [0.0, 0.0, 0.0, 0.0, 0.0], "images_cell_moment_muB": [2.0, 2.0, 2.0, 2.0, 2.0]}, {"minimum_eV": 0.0, "height_A": -0.12, "nearest_neighbours_A": {"Te": [2.79, 2.82, 2.83, 2.87, 2.88, 2.89]}}], "crosses_this_far_from_the_axis_A": 0.0}, "structures": {"about": "Cartesian positions in Å, from r²SCAN+rVV10, of the guest and of 24 of the sheet's atoms about its way.", "cell": [[15.928, 3.065, 0.0], [-10.619, 12.261, 0.0], [0.0, 0.0, 18.0]], "empty": ["Te 1.80 -1.00 1.67", "Te 1.80 -1.00 -1.67", "Mo -1.86 3.22 0.00", "Te 0.00 1.91 1.51", "Te 0.00 1.90 -1.51", "Te -1.76 5.14 1.86", "Te -1.76 5.14 -1.86", "Mo 3.71 -0.03 0.00", "Mo 1.85 3.23 0.00", "Te 3.54 2.03 1.79", "Te 3.54 2.03 -1.79", "Te 1.76 5.15 1.86", "Te 1.76 5.15 -1.86", "Mo -1.83 -3.14 0.00", "Te 0.00 -4.06 1.80", "Te 0.00 -4.06 -1.80", "Mo -3.72 -0.03 0.00", "Te -1.80 -1.00 1.67", "Te -1.80 -1.00 -1.67", "Te -3.55 2.03 1.79", "Te -3.55 2.03 -1.79", "Mo 1.83 -3.14 0.00", "Te 3.58 -4.09 1.83", "Te 3.57 -4.09 -1.83"], "landing_from_above": ["Mg 0.03 0.08 0.15", "Te 1.92 -1.13 1.86", "Te 1.84 -1.09 -1.76", "Mo -1.81 3.23 0.01", "Te -0.01 2.27 1.88", "Te -0.01 2.20 -1.79", "Te -1.79 5.20 1.83", "Te -1.78 5.18 -1.84", "Mo 3.66 -0.06 -0.01", "Mo 1.78 3.23 0.00", "Te 3.49 2.03 1.76", "Te 3.49 2.03 -1.78", "Te 1.78 5.20 1.83", "Te 1.78 5.19 -1.84", "Mo -1.85 -3.18 0.02", "Te 0.01 -4.09 1.80", "Te 0.01 -4.08 -1.77", "Mo -3.66 -0.06 -0.01", "Te -1.90 -1.11 1.84", "Te -1.82 -1.07 -1.75", "Te -3.51 2.03 1.77", "Te -3.50 2.03 -1.78", "Mo 1.87 -3.18 0.02", "Te 3.60 -4.15 1.83", "Te 3.58 -4.13 -1.83"], "top_of_the_path": ["Mg 0.03 0.08 0.15", "Te 1.92 -1.13 1.86", "Te 1.84 -1.09 -1.76", "Mo -1.81 3.23 0.01", "Te -0.01 2.27 1.88", "Te -0.01 2.20 -1.79", "Te -1.79 5.20 1.83", "Te -1.78 5.18 -1.84", "Mo 3.66 -0.06 -0.01", "Mo 1.78 3.23 0.00", "Te 3.49 2.03 1.76", "Te 3.49 2.03 -1.78", "Te 1.78 5.20 1.83", "Te 1.78 5.19 -1.84", "Mo -1.85 -3.18 0.02", "Te 0.01 -4.09 1.80", "Te 0.01 -4.08 -1.77", "Mo -3.66 -0.06 -0.01", "Te -1.90 -1.11 1.84", "Te -1.82 -1.07 -1.75", "Te -3.51 2.03 1.77", "Te -3.50 2.03 -1.78", "Mo 1.87 -3.18 0.02", "Te 3.60 -4.15 1.83", "Te 3.58 -4.13 -1.83"]}, "run_times": ["relaxation with r²SCAN+rVV10 in our DFT code (3 atoms): 9 s on 8 vCPUs (AMD EPYC).", "starting structures, relaxed by the learned potential PET-MAD-S 1.6 (62 atoms): 40 s on 4 vCPUs (AMD EPYC).", "r²SCAN+rVV10 relaxations in our DFT code, with searches for lower electronic states, 25 runs (62 to 63 atoms): 270 to 1,304 s each on 16 vCPUs (AMD EPYC, Intel Xeon).", "a search for resting places and paths, by the learned potential PET-MAD-S 1.6 (63 atoms): 71 s on 8 vCPUs (Intel Xeon).", "r²SCAN+rVV10 climbing elastic band in our DFT code, with a search for lower electronic states at its top (63 atoms): 708 s on 16 vCPUs (AMD EPYC).", "single points in our DFT code, with searches for lower electronic states, by r²SCAN+rVV10, rev-vdW-DF2, RPBE, 3 runs (1 to 63 atoms): 26 to 2,102 s each on 16 vCPUs (AMD EPYC).", "HSE06+rVV10 single point in our DFT code, started from r²SCAN+rVV10's, with searches for lower electronic states, 2 runs (1 to 63 atoms): 22 to 110 s each on one H100.", "single points in our DFT code, with searches for lower electronic states, by r²SCAN+rVV10 (62 atoms): 661 s on 16 vCPUs (AMD EPYC).", "HSE06+rVV10 single point in our DFT code, started from r²SCAN+rVV10's, with searches for lower electronic states (62 atoms): 86 s on one H200.", "r²SCAN+rVV10 relaxation of the solid metal in our DFT code (2 atoms): 8 s on 8 vCPUs (AMD EPYC)."]}